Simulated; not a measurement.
{"formula": "Na3VO4·3H2O", "space_group": "R3", "property": "effective masses", "method": {"name": "r²SCAN without spin–orbit coupling or phonons, as the bare bands' conductivity masses, averaged over each edge's carriers at 300 K", "program": "The DFT code and BoltzTraP2 26.3.1"}, "notes": ["A carrier's mass is the harmonic mean over directions.", "The distance to the next band is the least at one k-point, among the states within 0.1 eV of the edge.", "Coordinates of k are in the reciprocal axes of the conventional cell.", "The remaining notes are on the crystal's structure and ground state.", "In a chromate or an alkali metal's vanadate, the gap in r²SCAN can be too wide, as four were by 15 to 23% in our tests."], "caution": "Some of these results are doubtful; see the notes after them.", "structure": {"cell": {"a": 8.438, "c": 7.711}, "sites": [["Na", "9b", 0.0188, 0.2317, 0], ["V", "3a", 0, 0, 0.5888], ["O", "3a", 0, 0, 0.8089], ["O", "9b", 0.0831, 0.2171, 0.5048], ["O", "9b", 0.1243, 0.6891, 0.8624], ["H", "9b", 0.0145, 0.6748, 0.1863], ["H", "9b", 0.0371, 0.8336, 0.3049]], "relaxed_in": "r²SCAN", "starting_structure": "a calculated one from the Materials Project"}, "values": {"electron_mass_mₑ": 8.6, "electron_masses_by_direction_mₑ": {"in the ab plane": 9.6, "along c": 7.1}, "electron_density_of_states_mass_mₑ": 10, "effective_density_of_conduction_states_at_300_K_per_cm3": 8.5e+20, "conduction_bottom_at": "near k = (0, 1, 0.42)", "distance_to_the_next_conduction_band_eV": 0.0, "hole_mass_mₑ": 12, "hole_masses_by_direction_mₑ": {"in the ab plane": 11, "along c": 16}, "hole_density_of_states_mass_mₑ": 21, "effective_density_of_valence_states_at_300_K_per_cm3": 2.3e+21, "valence_top_at": "zone-boundary point k = (0.5, 0.5, 0)", "distance_to_the_next_valence_band_eV": 0.0}, "ground_state": {"method": "r²SCAN", "program": "dft", "energy_above_hull_meV_per_atom": 0, "magnetic_order": "none"}, "notes_on_the_results": {"on_the_method": {"known_error": "We have no test on bands as narrow as its electrons' and holes', whose masses depend strongly on the functional, and whose real carriers often hop as small polarons."}}, "run_times": {"this_property": ["r²SCAN single point with band energies (17 atoms, 4×4×4 k-mesh, bands at 59 k-points): 14 s on 4 vCPUs (AMD EPYC).", "r²SCAN single point with band energies, 3 runs (17 atoms, 4×4×4 k-mesh): from 9 s to 16 s (both of those: bands at 320 k-points) on 16 vCPUs (AMD EPYC), summing to 35 s.", "BoltzTraP2, band interpolation and Boltzmann transport (17 atoms, 5 bands, 319 irreducible k-points): 5 s on 4 vCPUs (AMD EPYC).", "Together these used 11 vCPU-minutes."]}}